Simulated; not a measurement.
{"formula": "Zr2TiN3", "space_group": "I4/mmm", "property": "relaxed structure and formation energy", "method": {"name": "r²SCAN", "program": "dft", "known_error": "On compounds other than oxides and halides in our tests, it missed measured formation enthalpies by 0.06 eV per atom and volumes by 1.6% on average. Its competing phases and elements may have used any of our builds. Put on one zero, their energies agreed within 0.13 meV per atom in nine of ten, but about one magnetic run in fifty ended in another state."}, "notes": ["A learned potential took the relaxation's first steps, and DFT finished it. No distortion of lower symmetry was looked for, except any that an order of spins or orbitals brings, so the crystal may be unstable against one.", "The hull is built from a list of measured and predicted phases of these elements, in the same method. Most of those were relaxed by a learned potential and then loosely by DFT, which in a few left the potential's cell as it was.", "In our tests the cohesive energies of 22 transition metals missed by 0.4 eV per atom on average, and a compound carries its elements' errors in proportion.", "The states at the Fermi level are averaged over about 0.1 eV.", "A label such as N1 counts that element's sites, in the structure's order.", "The formation energy is relative to ω-Zr (lower in r²SCAN than its usual form), ω-Ti (lower in r²SCAN than its usual form) and N₂ molecules.", "Our list of phases has no other structure of this formula, so none was compared."], "structure": {"cell": {"a": 3.178, "c": 13.478}, "sites": [["Zr", "4e", 0, 0, 0.3395], ["Ti", "2a", 0, 0, 0], ["N", "2b", 0, 0, 0.5], ["N", "4e", 0, 0, 0.1645]], "relaxed_in": "r²SCAN", "before_relaxation": {"source": "a calculated one from the Alexandria database", "space_group": "I4/mmm", "cell": {"a": 3.198, "c": 13.556}, "sites": [["Zr", "4e", 0, 0, 0.339], ["Ti", "2a", 0, 0, 0], ["N", "2b", 0, 0, 0.5], ["N", "4e", 0, 0, 0.1636]]}}, "values": {"formation_energy_eV_per_atom": -1.886, "energy_above_hull_meV_per_atom": 64, "cohesive_energy_eV_per_atom": 6.96, "band_gap_eV": 0.0, "states_at_fermi_level_per_eV_per_atom": 0.38, "unenhanced_sommerfeld_coefficient_mJ_per_K2_per_mol_of_atoms": 0.88, "density_g_per_cm3": 6.65, "volume_Å3_per_atom": 11.34, "magnetic_order": "none", "dimensions_of_bonding": 3, "is_polar": false, "nearest_neighbours_Å": {"Zr–N": 2.16, "Ti–N": 2.22}, "neighbours": {"Zr": "6 N (1 at 2.16, 4 at 2.25 and 1 at 2.36 Å), 4 Ti at 3.12 Å and 8 Zr (4 at 3.18 and 4 at 3.30 Å) [ZrN₆ octahedron]", "Ti": "6 N (2 at 2.22 and 4 at 2.25 Å), 8 Zr at 3.12 Å and 4 Ti at 3.18 Å [TiN₆ octahedron]", "N1": "2 Zr at 2.16 Å and 4 Ti at 2.25 Å", "N2": "1 Ti at 2.22 Å and 5 Zr (4 at 2.25 and 1 at 2.36 Å)"}, "lowest_mixture_of_other_formulas": [{"formula": "ZrN", "space_group": "P6_3/mmc", "share_of_atoms": 0.667, "formation_energy_eV_per_atom": -1.953, "structure_is_from": "our own calculations"}, {"formula": "TiN", "space_group": "Fm-3m", "share_of_atoms": 0.333, "formation_energy_eV_per_atom": -1.943, "structure_is_from": "the Materials Project"}], "energy_above_that_mixture_meV_per_atom": 64}, "notes_on_the_results": {"notes": ["Through its 6 N, Zr shares edges with 8 Zr and 4 Ti, and corners with 5 Zr (Zr–N–Zr 177 to 180°) and 1 Ti. Through its 6 N, Ti shares edges with 8 Zr and 4 Ti, and corners with 2 Zr and 4 Ti (Ti–N–Ti 180°).", "The ZrN in the mixture lies 16 meV per atom below a measured form, which is in space group Fm-3m (COD 1538058).", "No lower state came from starting with parallel or opposed spins. The first, coarse run had moments, which died in the relaxation."]}, "run_times": {"relaxation_and_ground_state": ["The learned potential PET-MAD, first guess at the structure, which DFT may not use (6 atoms): 15 s on 4 vCPUs (AMD EPYC).", "r²SCAN single point, 9 runs: from 6 s (6 atoms, 576 k-points, light settings) to 17 s (12 atoms, 256 k-points, spin-polarised, light settings) on 4 vCPUs (AMD EPYC), summing to 86 s.", "r²SCAN single point (12 atoms, 288 k-points, spin-polarised, light settings): 11 s on 16 vCPUs (AMD EPYC).", "r²SCAN relaxation, 2 runs (6 atoms, 512 k-points, spin-polarised, 6 steps): 18 to 19 s each on 4 vCPUs (AMD EPYC).", "r²SCAN relaxation (6 atoms, 1,600 k-points, 5 steps): 7 s on 16 vCPUs (AMD EPYC).", "r²SCAN single point with band energies (6 atoms, 576 k-points, bands at 283 k-points): 9 s on 4 vCPUs (AMD EPYC).", "Together these used 15 vCPU-minutes."]}}